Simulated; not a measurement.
{"formula": "Zn2HfF8", "space_group": "C2/m", "property": "Bader charges", "method": {"name": "r²SCAN, with Bader's analysis of the density", "program": "our DFT code", "known_error": "In our tests on over 100 crystals, our DFT code's and VASP's mean charges of an element differed by 0.01 e in the median, and by about 0.3 e at most, in perchlorates, where our DFT code's match a calculation with all the electrons."}, "notes": ["A Bader charge is not an oxidation state: in a salt it's usually smaller, and in an alloy it also counts how the atoms share the space.", "Our own script averages the atoms' charges, and gives any maximum of the density on a bond between two like atoms of a non-metal or metalloid to those atoms.", "The values leave out spin–orbit coupling.", "The remaining notes are on the crystal's structure and ground state.", "The gap of a halide in r²SCAN is typically 25 to 35% too narrow, by our tests."], "structure": {"cell": {"a": 9.334, "b": 6.955, "c": 4.278, "beta": 93.53}, "sites": [["Zn", "4i", 0.3811, 0, 0.7242], ["Hf", "2a", 0, 0, 0], ["F", "4i", 0.1724, 0, 0.7438], ["F", "4i", 0.4036, 0, 0.2423], ["F", "8j", 0.1007, 0.2097, 0.248]], "relaxed_in": "r²SCAN", "starting_structure": "a calculated one from the Alexandria database"}, "values": {"mean_charges_e": {"Zn": 1.55, "Hf": 2.93, "F": -0.75}, "mean_basin_volumes_Å3": {"Zn": 8.8, "Hf": 9.8, "F": 13.9}}, "ground_state": {"method": "r²SCAN", "program": "our DFT code", "energy_above_hull_meV_per_atom": 68, "magnetic_order": "none"}, "run_times": {"this_property": ["Our DFT code, r²SCAN single point with Bader charges (11 atoms, 288 k-points): 22 s on 4 vCPUs (AMD EPYC)."]}}